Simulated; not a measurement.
{"formula": "Cu2Al2TeS3", "space_group": "C2", "property": "point defect", "of": {"defect": "F on S's site", "site": ["S", "4c", 0.25, 0.2785, 0.7402]}, "method": {"name": "HSE06 supercell at one k-point, with the atoms held where r²SCAN left them after a search in PBEsol, and corrected for its size", "program": "VASP 6.6.1, with our DFT code for the band gap and the permittivities, and pydefect 0.10.1 for the correction"}, "notes": ["Charges from +1 to −1 were calculated, in a supercell of 48 atoms whose images lie 10.2 Å apart. There, at one mean-value k-point, away from Γ, VASP relaxed twelve defect structures with PBEsol, and then, with r²SCAN, the best at each charge that the defect held. A relaxation stops, often at its first step in the second functional, once it is predicted to gain under 4 meV more in the first or 8 meV in the second, and that gain is counted. One that runs out of steps may have up to 50 meV left. The size correction (after Kumagai and Oba) uses a static permittivity of 8.5 to 9.1 by axis. Of two sites it is on the one that is lowest at a charge of +1, by 0.16 eV in PBEsol. Its other charges were started only there, and on another site its levels may differ.", "VASP then ran HSE06 on four of the defect's structures and on the perfect cell, with the atoms held. Those are the states that were stable in r²SCAN or might become so, and the hybrid hasn't tested any other charge. The valence-band top is the perfect cell's highest level, moved by r²SCAN's step from its k-point to the true top, and the gap of 2.4 eV is HSE06's by our DFT code. These values leave out spin–orbit coupling, which hardly changes the ground state's gap.", "Only the nearest neighbours are listed, so longer bonds may be left out.", "The remaining notes are on the crystal's structure and ground state.", "r²SCAN puts Cu's and Ag's filled d levels too high, so such a compound's gap is typically 0.6 to 1.1 eV too narrow, and can close."], "values": {"host_band_gap_eV": 2.38, "stable_charges": [1, -1], "transition_levels": [{"charges": "+1/-1", "above_valence_band_eV": 1.74, "below_conduction_band_eV": 0.64}]}, "structure": {"cell": {"a": 12.073, "b": 5.477, "c": 5.485, "beta": 116.09}, "sites": [["Cu", "4c", 0.1373, 0, 0.8612], ["Al", "4c", 0.1321, 0.5441, 0.4006], ["Te", "2a", 0, 0.2658, 0], ["S", "2b", 0, 0.7727, 0.5], ["S", "4c", 0.25, 0.2785, 0.7402]], "relaxed_in": "r²SCAN", "starting_structure": "a calculated one from the Open Quantum Materials Database"}, "ground_state": {"method": "r²SCAN", "program": "our DFT code", "energy_above_hull_meV_per_atom": 46, "magnetic_order": "none"}, "notes_on_the_results": {"notes": ["As the Fermi level rises through the gap, the defect's charge goes from +1 to −1. (+1/−1) lies 1.74 eV above the valence-band top and 0.64 eV below the conduction-band bottom. It takes more than one electron at once (negative U), and there the charge 0 lies 0.24 eV higher.", "Counting from the valence-band top, the study from r²SCAN's energies, in the same gap, has (+1/−1) at 1.83 eV.", "At a charge of +1, it has 2 Al at 1.85 to 1.87 Å, where S had 2 Al at 2.29 Å and 2 Cu at 2.33 Å (of which 2 Cu are now 3.71 to 3.76 Å away), and lies 0.9 Å off the site, and 2 Cu atoms have moved 0.7 to 0.8 Å away from the defect's site. At a charge of −1, it has 1 Al at 1.69 Å, where S had 2 Al at 2.29 Å and 2 Cu at 2.33 Å (of which 2 Cu are now 2.73 to 3.11 Å away and 1 Al is now 2.74 Å away), and lies 0.9 Å off the site, and one Cu atom has moved 1.3 Å off its site."], "on_the_method": {"known_error": "Twenty donors' levels were 0.13 eV from measured ones on average, but the eight deeper than 0.1 eV were 0.3 off and the worst 1.2."}}, "run_times": {"this_property": ["Our DFT code, r²SCAN single point (8 atoms, 60 k-points): 9 s on 4 vCPUs (AMD EPYC).", "Our DFT code, HSE06 single point with band energies (8 atoms, 60 k-points, bands at 4 k-points): 75 s on 16 vCPUs (AMD EPYC).", "Our DFT code, r²SCAN single point with band energies (8 atoms, 128 k-points, bands at 4 k-points): 7 s on 4 vCPUs (AMD EPYC).", "Our DFT code, r²SCAN DFPT Γ-point phonons, permittivity and Born charges with their ground state (8 atoms, 96 k-points, further k-points of its own for the field's response): 49 s on 16 vCPUs (AMD EPYC).", "pydefect, finite-size charge corrections, 17 runs: 1 to 2 s each on 4 vCPUs, summing to 33 s.", "Its runs, timed or not, include those on the perfect crystal, and the semilocal search for the defect's structures."]}}